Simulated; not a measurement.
{"formula": "Y3Cu7Al2", "space_group": "R-3m", "property": "plasma frequency and Fermi velocity", "method": {"name": "r²SCAN", "program": "The DFT code and BoltzTraP2 26.3.1", "known_error": "In our tests on 28 metals, its plasma frequencies missed the measured ones by 13% in the median and were mostly too high, most of all in the magnets Fe and FeSn, at 1.7 and 2.6 times the measured."}, "notes": ["BoltzTraP2 interpolated the bands from 2128 irreducible k-points. The sums over the Fermi surface are at 300 K, without spin–orbit coupling. The plasma frequency is Drude's, unscreened. All electrons are taken to have one mean free path λ, which isn't calculated. Correlations that make electrons heavier are left out."], "values": {"plasma_frequency_eV": 4.02, "rms_fermi_velocity_1e5_m_per_s": 3.99, "resistivity_times_mean_free_path_1e-16_ohm_m2": 12.8, "lowest_plasma_frequency_eV": 3.5, "highest_plasma_frequency_eV": 4.25, "resistivity_times_mean_free_path_along_best_axis_1e-16_ohm_m2": 11.4, "resistivity_times_mean_free_path_along_worst_axis_1e-16_ohm_m2": 17.0}, "structure": {"cell": {"a": 5.235, "c": 24.532}, "sites": [["Y", "3a", 0, 0, 0], ["Y", "6c", 0, 0, 0.1403], ["Cu", "3b", 0, 0, 0.5], ["Cu", "18h", 0.1666, 0.8334, 0.2516], ["Al", "6c", 0, 0, 0.3329]], "relaxed_in": "r²SCAN", "starting_structure": "a calculated one from the Alexandria database"}, "ground_state": {"method": "r²SCAN", "program": "dft", "energy_above_hull_meV_per_atom": 66, "magnetic_order": "none"}, "notes_on_the_results": {"notes": ["The plasma frequency is 4.25 eV in the ab plane and 3.50 along c, with a root mean square of 4.02. On their own k-mesh, these sums have 0.63 states per eV and atom at the Fermi level.", "The resistivity times λ is 11.4 × 10⁻¹⁶ Ω m² in the ab plane and 17.0 along c, with a harmonic mean of 12.8."]}, "run_times": {"this_property": ["r²SCAN single point with band energies (12 atoms, 256 k-points, bands at 48 k-points): 25 s on 4 vCPUs (Intel Xeon).", "r²SCAN single point with band energies, 10 runs (12 atoms, 256 k-points): from 10 s (bands at 290 k-points) to 77 s (bands at 826 k-points) on 16 vCPUs, summing to 4.3 min.", "BoltzTraP2, band interpolation and Boltzmann transport, 5 runs (12 atoms, 6 bands): from 5 s (48 irreducible k-points) to 48 s (2,128 irreducible k-points) on 4 vCPUs (AMD EPYC), summing to 76 s.", "Together these used 76 vCPU-minutes."]}}